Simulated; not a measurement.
{"formula": "ZnBeI4", "space_group": "I222", "property": "electric field gradients and quadrupole couplings", "method": {"name": "r²SCAN+rVV10", "program": "dft", "known_error": "In our tests on 74 crystals, 83 quadrupole couplings of various elements lay typically 10% from the measured ones, and within 25% four times in five, though small ones can be far off."}, "notes": ["The gradients are for atoms at rest. Vzz is the tensor's principal value of largest size. A coupling is the size of eQVzz/h, for the isotope's tabulated quadrupole moment Q (Stone, IAEA, INDC(NDS)-0833, 2021).", "Spin–orbit coupling is left out, which can move the gradients at and beside I. In our tests it moved some heavy elements' by next to nothing, and Bi's in Bi₂Se₃ by over half.", "The remaining notes are on the crystal's structure and ground state.", "The gap of a halide in r²SCAN+rVV10 is typically 25 to 35% too narrow, by our tests.", "With spin–orbit coupling a gap in r²SCAN+rVV10 is usually too narrow, so it needn't be nearer the real one than the gap without."], "values": {"sites": {"Zn": {"Vzz_1e21_V_per_m2": -1.02, "asymmetry": 0.05, "isotope": "67Zn", "quadrupole_coupling_size_MHz": 3.01, "highest_NQR_line_MHz": 0.901}, "Be": {"Vzz_1e21_V_per_m2": 0.05, "asymmetry": 0.14, "isotope": "9Be", "quadrupole_coupling_size_MHz": 0.064, "highest_NQR_line_MHz": 0.032}, "I": {"Vzz_1e21_V_per_m2": -37.4, "asymmetry": 0.13, "Vzz_axis": "at 90° to its shortest bond (to Be)", "isotope": "127I", "quadrupole_coupling_size_MHz": 621, "highest_NQR_line_MHz": 186}}}, "structure": {"cell": {"a": 6.323, "b": 6.067, "c": 11.266}, "sites": [["Zn", "2a", 0, 0, 0], ["Be", "2b", 0.5, 0, 0], ["I", "8k", 0.2285, 0.27, 0.3771]], "relaxed_in": "r²SCAN+rVV10", "starting_structure": "a calculated one from the Open Quantum Materials Database"}, "ground_state": {"method": "r²SCAN+rVV10", "program": "dft", "energy_above_hull_meV_per_atom": 26, "magnetic_order": "none"}, "notes_on_the_results": {"notes": ["Among the atoms of I, Vzz lies along 2 different directions.", "By Löwdin's projections, I's p orbital along the axis of Vzz holds 1.93 electrons, and the two across it 1.68 each on average. These counts move charge from anions to cations, so they compare only between sites with like neighbours, and to about 0.03 electron. In our tests such counts followed large changes of a gradient, but not always those of about 10%."]}, "run_times": {"this_property": ["r²SCAN+rVV10 single point with electric field gradients (6 atoms, 180 k-points): 28 s on 4 vCPUs (Intel Xeon).", "r²SCAN+rVV10 single point (6 atoms, 180 k-points): 41 s on 4 vCPUs (Intel Xeon).", "Together these used 4.6 vCPU-minutes."]}}